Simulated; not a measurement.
{"formula": "YFeO3", "space_group": "Pnma", "property": "the optical frequencies, with the atoms that move in each", "method": {"name": "lattice dynamics at Γ, starting from the crystal as relaxed in r²SCAN+D3", "program": "our DFT code", "run_in": "r²SCAN+D3", "as_run": ["Our DFT code calculated the vibrations at Γ from displacements in r²SCAN+D3, for the relaxed crystal, in its magnetic order."], "in_general": "The harmonic frequencies at the zone centre of the primitive cell are calculated in the ground state's own method and magnetic order, for a metal or an insulator. They leave out the longitudinal shift, anharmonicity and the rest of the zone, so they can't show that a crystal is stable. Against 15 or more crystals' measurements, r²SCAN's and HSE06's highest frequency was typically 2 or 3% off, more if soft. Our DFT code gives the force constants, or VASP the forces on displaced atoms, from which our own scripts take them. The scripts impose the crystal's symmetry and the acoustic sum rule, and find the modes."}, "notes": ["Our DFT code calculated the vibrations at Γ from displacements in r²SCAN+D3, for the relaxed crystal, in its magnetic order."], "structure": {"cell": {"a": 5.59, "b": 7.577, "c": 5.254}, "sites": [["Y", "4c", 0.0704, 0.25, 0.4809], ["Fe", "4a", 0, 0, 0], ["O", "4c", 0.4609, 0.25, 0.6112], ["O", "8d", 0.1953, 0.5571, 0.6923]], "relaxed_in": "r²SCAN+D3", "starting_structure": "a measured one from the Crystallography Open Database"}, "values": {"lowest_optical_vibration_at_Γ_in_cm⁻¹": 97, "highest_vibration_at_Γ_without_the_longitudinal_shift_in_cm⁻¹": 633}, "notes_on_the_results": {"notes": ["Optical vibrations at Γ in cm⁻¹, each with the element that has the largest share of its kinetic energy: 97 (63% Y), 121 (66% Y), 134 (62% Y), 146 (95% Y), 151 (95% Y), 160 (82% Fe), 164 (91% Y), 168 (60% Fe), 171 (45% O), 179 (78% Y), 180 (70% Y), 196 (89% Fe), 200 (46% Y), 209 (68% Fe), 216 (95% Y), 232 (62% O), 240 (55% O), 241 (60% Fe), 254 (75% Fe), 269 (82% O), 275 (77% O), 286 (69% Fe), 303 (74% Fe), 304 (85% Fe), 306 (63% O), 311 (46% O), 314 (95% O), 326 (91% O), 336 (92% O), 341 (99% O), 346 (87% O), 351 (42% Fe), 356 (81% O), 357 (94% O), 359 (97% O), 364 (63% Fe), 403 (82% O), 404 (100% O), 411 (100% O), 415 (98% O), 429 (86% O), 429 (96% O), 470 (100% O), 486 (95% O), 491 (98% O), 495 (98% O), 495 (100% O), 510 (98% O), 521 (98% O), 524 (96% O), 533 (98% O), 538 (86% O), 543 (100% O), 551 (97% O), 597 (96% O), 606 (100% O), 633 (100% O). In a polar crystal these are the transverse frequencies.", "Each element's frequency in cm⁻¹, if one of its atoms moved in every primitive cell, all in step, with the other atoms held, as a root mean square over sites and directions: Y 197, Fe 261 and O 425. The root mean square of all the frequencies at Γ, with the three acoustic ones as zero, is 360 cm⁻¹."]}, "run_times": {"this_calculation": ["Our DFT code, r²SCAN+D3 finite-difference Γ-point phonons with their ground state (20 atoms, 72 k-points, spin-polarised): 6.2 min on 16 vCPUs (AMD EPYC)."]}}